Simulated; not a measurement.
{"formula": "Lu5GaS9", "space_group": "P-1", "property": "point defect", "of": {"defect": "interstitial H"}, "method": {"name": "HSE06 supercell at one k-point, with the atoms held where r²SCAN left them after a search in PBEsol, and corrected for its size", "program": "VASP 6.6.1, with our DFT code for the band gap and the permittivities, and pydefect 0.10.1 for the correction", "known_error": "Hydrogen's levels were 0.09 eV from measured ones on average in eight semiconductors."}, "notes": ["Charges from +1 to −1 were calculated, in a supercell of 60 atoms whose images lie 11.4 Å apart. There, at one mean-value k-point, away from Γ, VASP relaxed eleven defect structures with PBEsol, and then, with r²SCAN, the best at each charge that the defect held. A relaxation stops, often at its first step in the second functional, once it is predicted to gain under 4 meV more in the first or 8 meV in the second, and that gain is counted. One that runs out of steps may have up to 50 meV left. The size correction (after Kumagai and Oba) uses a static permittivity of 12.2 to 13.5 by axis.", "Only its likeliest places were calculated, so a lower one may have been missed. Only the nearest neighbours are listed, so longer bonds may be left out.", "The remaining notes are on the crystal's structure and ground state.", "The gap in r²SCAN is typically 20 to 30% too narrow, by our tests."], "caution": "Some of these results are doubtful; see the notes after them.", "structure": {"cell": {"a": 7.745, "b": 10.045, "c": 10.147, "alpha": 106.29, "beta": 100.27, "gamma": 101.86}, "sites": [["Lu", "2i", 0.0358, 0.1891, 0.4565], ["Lu", "2i", 0.1375, 0.8537, 0.2227], ["Lu", "2i", 0.2486, 0.4896, 0.0101], ["Lu", "2i", 0.3097, 0.8218, 0.8782], ["Lu", "2i", 0.361, 0.1575, 0.7668], ["Ga", "2i", 0.3772, 0.5978, 0.4747], ["S", "2i", 0.0484, 0.6678, 0.9572], ["S", "2i", 0.0869, 0.9819, 0.8147], ["S", "2i", 0.1396, 0.3217, 0.7359], ["S", "2i", 0.1884, 0.6634, 0.6097], ["S", "2i", 0.2324, 0.0038, 0.4942], ["S", "2i", 0.3258, 0.3508, 0.3996], ["S", "2i", 0.3493, 0.6766, 0.2794], ["S", "2i", 0.418, 0.9923, 0.1545], ["S", "2i", 0.4801, 0.3338, 0.0393]], "relaxed_in": "r²SCAN", "starting_structure": "a measured one from the Crystallography Open Database"}, "values": {"host_band_gap_eV": 2.76, "stable_charges": [1, -1], "transition_levels": [{"charges": "+1/-1", "above_valence_band_eV": 2.09, "below_conduction_band_eV": 0.67}]}, "ground_state": {"method": "r²SCAN", "program": "our DFT code", "energy_above_hull_meV_per_atom": 0, "magnetic_order": "none"}, "notes_on_the_results": {"notes": ["VASP then ran HSE06 on three of the defect's structures and on the perfect cell, with the atoms held. Those are the states that were stable in r²SCAN or might become so, and the hybrid hasn't tested any other charge. The valence-band top is the perfect cell's highest level, moved by r²SCAN's step from its k-point to the true top, and the gap of 2.8 eV is HSE06's by our DFT code.", "As the Fermi level rises through the gap, the defect's charge goes from +1 to −1. (+1/−1) lies 2.09 eV above the valence-band top and 0.67 eV below the conduction-band bottom. It takes more than one electron at once (negative U), and there the charge 0 lies 0.62 eV higher by a hydrogen-like estimate.", "Counting from the valence-band top, the study from r²SCAN's energies, in the same gap, has (+1/−1) at 2.02 eV.", "At a charge of +1, it has 1 S at 1.34 Å. At a charge of −1, it has 3 Lu at 2.09 to 2.13 Å and 1 S at 2.46 Å.", "HSE06 often makes so wide a gap too narrow, by a few tenths of an eV or, in the widest, by over 2 eV, so levels may lie further from one edge or both than is given, and one just inside the true gap may be missed."]}, "run_times": {"this_property": ["Our DFT code, r²SCAN single point (30 atoms, 12 k-points): 46 s on 4 vCPUs (Intel Xeon).", "Our DFT code, HSE06 single point (30 atoms, 12 k-points): 3.4 min on 32 vCPUs (Intel Xeon).", "Our DFT code, r²SCAN single point with band energies (30 atoms, 36 k-points, bands at 4 k-points): 12 s on 16 vCPUs (AMD EPYC).", "Our DFT code, r²SCAN DFPT Γ-point phonons, permittivity and Born charges with their ground state (30 atoms, 36 k-points, further k-points of its own for the field's response): 5.4 min on 16 vCPUs (AMD EPYC).", "pydefect, finite-size charge corrections, 13 runs: 1 to 3 s each on 4 vCPUs (AMD EPYC), summing to 28 s.", "Its runs, timed or not, include those on the perfect crystal, and the semilocal search for the defect's structures."]}}